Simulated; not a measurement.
{"formula": "MgNi3Si2", "space_group": "P6_3/mmc", "property": "optical response and colour of a metal", "method": {"name": "r²SCAN", "program": "dft", "known_error": "In our tests on 21 metals, its reflectance near 633 nm missed the measured one by 4 percentage points in the median, but by 19 to 28 in copper, TiN and AuAl₂, and in an earlier test by 38 in VN."}, "notes": ["The spectrum is that of independent particles, without local fields or spin–orbit coupling. The free electrons' damping isn't calculated, but taken as 0.1 eV. The transitions between bands are smeared by 0.1 eV, and their lifetimes, which would smooth peaks and dips, are left out.", "A reflectance is a flat surface's at normal incidence, and the colour is that of its mirror reflection in daylight. They and ε are means over polarisations. The film is free-standing and has that mean ε, and the sunlight is AM1.5G. The sphere is far smaller than the wavelength, and a value for a range is a mean over photon energy.", "The lowest plasmon is taken as the first energy at which ε₁ rises through zero with an ε₂ under 2, or under 5 if that zero is sharp. The strongest peak of energy loss can lie far higher. Over 8 eV ε₁ often grazes zero, so the plasmon can be many eV wide, and another zero could have counted. Its energy hasn't been tested against measurement."], "values": {"unscreened_plasma_energy_of_free_electrons_eV": 5.62, "least_unscreened_plasma_energy_over_polarisations_eV": 4.43, "polarisation_of_plasmon_and_onset": "across c", "lowest_plasmon_eV": 18.9, "interband_onset_eV": null, "reflectance_percent": {"450 nm": 48, "550 nm": 50, "633 nm": 55, "650 nm": 56}, "permittivity_at_633_nm": {"ε1": -5.0, "ε2": 14}, "interband_ε2": {"0.5 eV": 32, "0.75 eV": 28, "1 eV": 21, "1.25 eV": 19, "1.5 eV": 23, "2 eV": 13, "3 eV": 11, "5 eV": 7.7}, "plasmonic_quality_−ε1/ε2_at_633_nm": 0.36, "colour_CIELAB": {"L*": 77, "a*": 1, "b*": 3, "C*": 3}, "sunlight_absorbed_by_an_opaque_piece_percent": 39, "daylight_through_a_10_nm_film_percent": 33, "width_of_hyperbolic_range_eV": 0.0, "absorption_of_a_small_sphere_in_water_um2_per_um3": {"400 to 700 nm": 20, "700 to 1350 nm": 6.1}, "mean_interband_ε2_from_800_to_2500_nm": 24}, "structure": {"cell": {"a": 3.904, "c": 11.132}, "sites": [["Mg", "2b", 0, 0, 0.25], ["Ni", "2a", 0, 0, 0], ["Ni", "4f", "1/3", "2/3", 0.12], ["Si", "4f", "1/3", "2/3", 0.5885]], "relaxed_in": "r²SCAN", "starting_structure": "a calculated one from the Alexandria database"}, "ground_state": {"method": "r²SCAN", "program": "dft", "energy_above_hull_meV_per_atom": 24, "magnetic_order": "none"}, "notes_on_the_results": {"notes": ["The free electrons' plasma energy is 5.62 eV (6.1 across c and 4.4 along c). The plasmon is given for light polarised across c, where the crystal conducts best. That polarisation's ε₁ first rises through zero at 2.07 eV, but with an ε₂ of 12 that is too damped to count as a plasmon. The lowest zero that is sharp, or has little loss, is the plasmon at 18.90 eV.", "For light polarised across c, the ε₂ of the transitions between bands is already over 1 at 0.3 eV, the lowest energy that is looked at, so no onset is given. A clear window, in which it stays under 1 just above the plasmon, is looked for only where the plasmon lies under 5 eV.", "At 633 nm, by axis, ε is −1.8 + 12i across c and −11 + 18i along c. Depending on the polarisation, it reflects 48% across c and 67% along c, a contrast of 18 points by the unrounded values.", "The absorption of a small sphere of it in water has no strong, clear peak between 0.5 and 5 eV, but rises to 63 μm² per μm³ by 5 eV. The sphere's plasmon needs ε₁ near −3.5 and a small ε₂.", "From 3.67 eV to 6.12 eV, ε₁ is negative for one polarisation and positive for another, and that is the widest of several such stretches. But to count as hyperbolic it has to be larger in size than ε₂ in both, and no such range is 0.05 eV wide. Within that stretch it comes nearest at 4.47 eV, where ε is −2.2 + 10i across c and 1.9 + 8.8i along c."]}, "run_times": {"this_property": ["r²SCAN single point with independent-particle optics (12 atoms, 484 k-points, 152 bands, k·p interpolation between the k-points): 89 s on 4 vCPUs (AMD EPYC)."]}}